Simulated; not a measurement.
{"formula": "RhSeF", "space_group": "P3m1", "property": "electric field gradients and quadrupole couplings", "method": {"name": "r²SCAN+rVV10", "program": "dft", "known_error": "In our tests on 74 crystals, 83 quadrupole couplings of various elements lay typically 10% from the measured ones, and within 25% four times in five, though small ones can be far off."}, "notes": ["The gradients are for atoms at rest. Vzz is the tensor's principal value of largest size."], "caution": "The crystal's structure or ground state is in some doubt; see the notes after the results.", "values": {"sites": {"Rh": {"Vzz_1e21_V_per_m2": -0.68, "asymmetry": 0.0}, "Se": {"Vzz_1e21_V_per_m2": -20.5, "asymmetry": 0.0}, "F": {"Vzz_1e21_V_per_m2": -2.6, "asymmetry": 0.0, "Vzz_axis": "along c"}}}, "structure": {"cell": {"a": 3.394, "c": 4.834}, "sites": [["Rh", "1a", 0, 0, 0], ["Se", "1b", "1/3", "2/3", 0.2677], ["F", "1c", "2/3", "1/3", 0.7602]], "relaxed_in": "r²SCAN+rVV10", "starting_structure": "a calculated one from the Open Quantum Materials Database"}, "ground_state": {"method": "r²SCAN+rVV10", "program": "dft", "energy_above_hull_meV_per_atom": 0, "magnetic_order": "none"}, "notes_on_the_results": {"notes": ["By Löwdin's projections, F's p orbital along the axis of Vzz holds 1.90 electrons, and the two across it 1.88 each on average. These counts move charge from anions to cations, so they compare only between sites with like neighbours, and to about 0.03 electron. In our tests an imbalance of under 0.2 electron followed the gradient poorly.", "The remaining notes are on the crystal's structure and ground state.", "In our tests on compounds of Rh, Ir, Pd, Pt or Au with oxygen or a halogen, so narrow a gap in r²SCAN+rVV10 was typically 45 to 65% narrower than HSE06's, which may itself be too wide."]}, "run_times": {"this_property": ["r²SCAN+rVV10 single point with electric field gradients (3 atoms, 972 k-points): 15 s on 4 vCPUs (Intel Xeon).", "r²SCAN+rVV10 single point (3 atoms, 972 k-points): 7 s on 4 vCPUs (AMD EPYC).", "Together these used 88 vCPU-seconds."]}}